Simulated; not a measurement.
{"material": "amorphous C₆₅B₃₅ at 2.583 g/cm³", "nominal_atomic_percent": {"B": 35.0, "C": 65.0}, "how_its_cells_were_made": "Learned potentials (NEPs) cooled 6 melts of about 100 atoms (starting temperature 3700 to 3900 K) at 8 to 130 K/ps, at the stated density. Of several coolings of each, the amorphous one of lowest energy was annealed by the learned potential PET-MAD. The amorphous ones were 4 from NEP89. VASP, in r²SCAN+rVV10 without spin, then relaxed each glass's atoms at 0 K. Springs hindered gas molecules from forming while it was hot. The density is an input. So fast a quench leaves far more dangling bonds than a real film has, and the composition may really crystallise or unmix.", "cell": "Number 3 of 4. One cell's values scatter about the glass's.", "atoms_in_the_cell": {"B": 36, "C": 66}, "structure": {"method": "A learned potential's quench, last relaxed in r²SCAN+rVV10 by our DFT code.", "cubic_cell_side_angstrom": 9.125, "positions_angstrom": {"B": [[7.52, 4.61, 5.99], [4.45, 5.5, 3.26], [2.78, 3.29, 6.83], [7.59, 8.0, 8.67], [8.76, 7.55, 6.79], [5.54, 5.11, 1.93], [1.14, 8.81, 7.33], [4.77, 8.27, 3.28], [7.23, 0.65, 2.93], [6.25, 6.19, 7.43], [1.93, 3.13, 3.19], [0.97, 8.38, 9.0], [7.93, 6.38, 4.7], [3.77, 0.98, 8.18], [7.28, 2.52, 7.34], [2.41, 7.84, 8.09], [5.66, 0.88, 0.84], [0.43, 0.85, 4.63], [6.27, 5.31, 3.49], [5.95, 8.51, 6.48], [7.94, 5.93, 1.29], [6.38, 7.78, 1.81], [2.72, 0.73, 4.64], [5.04, 1.88, 5.15], [3.89, 7.52, 4.8], [0.43, 7.69, 3.45], [8.97, 3.65, 0.11], [6.63, 8.03, 4.79], [3.65, 7.04, 3.12], [4.14, 8.92, 6.58], [5.0, 3.53, 2.19], [8.3, 8.95, 1.16], [7.45, 2.5, 1.05], [7.07, 4.62, 8.44], [4.68, 2.9, 9.01], [3.49, 5.49, 1.14]], "C": [[7.72, 5.45, 7.29], [3.11, 3.4, 4.24], [5.61, 6.01, 5.95], [7.17, 0.98, 1.37], [6.06, 2.95, 3.06], [5.04, 7.48, 0.93], [8.05, 7.87, 5.42], [1.59, 1.15, 6.97], [1.42, 8.51, 2.53], [2.55, 7.54, 2.16], [3.55, 2.17, 4.78], [2.11, 1.7, 2.47], [0.49, 5.15, 3.04], [3.46, 1.59, 1.8], [8.0, 3.11, 6.0], [9.11, 6.05, 7.28], [4.94, 5.92, 0.73], [5.24, 1.54, 8.6], [0.49, 3.75, 3.42], [1.13, 5.27, 1.69], [6.68, 5.44, 4.95], [1.15, 1.55, 1.33], [2.02, 6.33, 6.05], [3.84, 8.52, 8.09], [4.75, 4.16, 8.09], [1.35, 3.95, 6.48], [3.97, 8.15, 1.8], [8.84, 8.5, 8.01], [1.72, 3.89, 1.48], [1.11, 5.38, 6.51], [0.79, 1.68, 5.93], [1.96, 7.76, 6.36], [4.04, 4.22, 6.92], [4.27, 0.52, 1.63], [7.35, 3.41, 2.4], [7.69, 7.47, 1.11], [7.1, 4.94, 2.19], [5.31, 7.43, 5.53], [1.87, 0.57, 3.4], [3.73, 4.78, 4.5], [1.71, 6.8, 9.02], [0.9, 2.82, 0.82], [3.07, 4.02, 1.3], [8.3, 1.49, 3.82], [0.37, 3.01, 6.16], [9.09, 6.26, 3.7], [3.19, 6.03, 5.25], [0.05, 5.21, 0.54], [0.75, 0.1, 1.24], [2.18, 6.38, 1.26], [3.95, 2.89, 1.26], [6.29, 8.5, 3.32], [3.0, 8.62, 5.58], [4.34, 5.18, 5.87], [5.38, 0.87, 6.28], [7.59, 2.49, 4.7], [5.05, 8.0, 8.68], [0.62, 6.04, 8.62], [7.6, 3.13, 8.73], [5.6, 5.28, 8.6], [8.4, 2.98, 3.42], [6.0, 1.63, 7.36], [2.67, 1.85, 7.49], [9.07, 8.52, 4.62], [6.24, 7.92, 7.91], [6.17, 2.51, 4.33]]}}, "density": {"method": "It's an input.", "g_per_cm3": 2.58}, "pressure": {"method": "The static pressure at that density, in r²SCAN+rVV10 by our DFT code.", "known_error": "It was within 1.5 GPa of VASP's in 19 films. It depends on the quench, and isn't a prediction of a deposited film's stress.", "gpa": 4.2}, "thermal_conductivity": {"method": "Calculated by the harmonic theory of Allen and Feldman, in r²SCAN+rVV10 without spin, by our plane-wave PAW DFT code. That relaxed the cell's atoms again at its volume, to 0.003 eV/Å, and found its force constants by perturbation theory, at 500 eV and the k-point (¼, ¼, ¼). They were interpolated to 4×4×4 wavevectors, with the long-ranged forces of the Born charges. A mode's diffusivity sums its couplings to the others by the heat flux, and we gave that sum's delta function a Gaussian's standard deviation of 2.5 meV, which is four spacings of the lower half of the modes. The modes have Bose–Einstein statistics, and the structure is frozen at every temperature. Anharmonicity, the long free paths of sound waves, any electrons' heat and a film's interfaces are left out.", "known_error": "It failed its check, and can read far too low. For 17 films of silicon nitride, silicon and carbon at room temperature, it gave a median 0.7 of the measured value, and 0.4 to 1.0 for eight in ten. It told them apart no better than one constant does. Hydrogenated silicon came out at a third of the measured value, and a bulk diamond-like carbon at under a tenth. Three carbon films read 0.8 to 1.5 at room temperature, and 0.4 to 0.9 at 100 K.", "cautions": ["Some of these results are doubtful; see the notes after them."], "at_300_k_w_per_m_k": 1.96, "along_x_y_and_z_at_300_k_w_per_m_k": [1.94, 2.23, 1.71], "by_temperature_w_per_m_k": {"100 K": 0.463, "150 K": 0.88, "200 K": 1.29, "250 K": 1.66, "300 K": 1.96, "400 K": 2.4, "500 K": 2.68, "600 K": 2.86}, "notes_on_the_results": {"cautions": ["In this cell, halving or doubling the Gaussian changes the value at 100 K by 28%."]}}, "dielectric_response": {"method": "Perturbation theory in r²SCAN+rVV10 by our DFT code, on a shifted 2×2×2 mesh, with the ions' part from the harmonic modes at Γ. One soft mode can dominate that part in a cell.", "known_error": "These weren't checked against measurements, and defect levels in a quenched cell's gap can inflate them. In 16 cells the electronic constant was a median 7% above that of a method in VASP, and the static one 11%. In this cell, the program warned that the k-points may be too few for this response.", "electronic_dielectric_constant": 18.5, "static_dielectric_constant": 23.9, "mean_born_charges_e": {"B": 1.33, "C": -0.72}}, "notes_on_the_results": {"remarks": ["2 of the 6 melts ended with crystallites or stacked layers, and are left out."]}, "run_times": ["r²SCAN+rVV10 relaxation, perturbation theory with a field and Allen–Feldman sums in our DFT code (102 atoms): 472 s on 16 vCPUs (AMD EPYC)."]}